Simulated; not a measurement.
{"formula": "La2Cu5Zn12", "space_group": "R-3m", "property": "optical response and colour of a metal", "method": {"name": "r²SCAN", "program": "dft", "known_error": "In our tests on 21 metals, its reflectance near 633 nm missed the measured one by 4 percentage points in the median, but by 19 to 28 in copper, TiN and AuAl₂, and in an earlier test by 38 in VN."}, "notes": ["The spectrum is that of independent particles, without local fields or spin–orbit coupling. The free electrons' damping isn't calculated, but taken as 0.1 eV. The transitions between bands are smeared by 0.1 eV, and their lifetimes, which would smooth peaks and dips, are left out.", "A reflectance is a flat surface's at normal incidence, and the colour is that of its mirror reflection in daylight. They and ε are means over polarisations. The film is free-standing and has that mean ε, and the sunlight is AM1.5G. The sphere is far smaller than the wavelength, and a value for a range is a mean over photon energy. The dip is the lowest clear local minimum from 390 to 750 nm, and its place is only rough.", "r²SCAN puts the filled d bands of Cu too high, so any transitions from them begin too low, in a true metal by some tenths of an eV. r²SCAN misplaces the f levels of La, so the transitions from or to them are unreliable.", "The lowest plasmon is taken as the first energy at which ε₁ rises through zero with an ε₂ under 2, or under 5 if that zero is sharp. The strongest peak of energy loss can lie far higher. Over 8 eV ε₁ often grazes zero, so the plasmon can be many eV wide, and another zero could have counted. Its energy hasn't been tested against measurement."], "values": {"unscreened_plasma_energy_of_free_electrons_eV": 4.14, "least_unscreened_plasma_energy_over_polarisations_eV": 3.83, "polarisation_of_plasmon_and_onset": "along c", "lowest_plasmon_eV": 12.43, "interband_onset_eV": null, "reflectance_percent": {"450 nm": 62, "550 nm": 61, "633 nm": 61, "650 nm": 62}, "permittivity_at_633_nm": {"ε1": -7.5, "ε2": 17}, "dip_in_reflectance": {"wavelength_nm": 610, "reflectance_percent": 60}, "interband_ε2": {"0.5 eV": 150, "0.75 eV": 82, "1 eV": 53, "1.25 eV": 31, "1.5 eV": 22, "2 eV": 17, "3 eV": 8.5, "5 eV": 6.7}, "plasmonic_quality_−ε1/ε2_at_633_nm": 0.43, "colour_CIELAB": {"L*": 83, "a*": -1, "b*": 0, "C*": 2}, "sunlight_absorbed_by_an_opaque_piece_percent": 30, "daylight_through_a_10_nm_film_percent": 23, "width_of_hyperbolic_range_eV": 0.0, "absorption_of_a_small_sphere_in_water_um2_per_um3": {"400 to 700 nm": 19, "700 to 1350 nm": 3.7}, "mean_interband_ε2_from_800_to_2500_nm": 61}, "structure": {"cell": {"a": 8.896, "c": 12.956}, "sites": [["La", "6c", 0, 0, 0.3401], ["Cu", "6c", 0, 0, 0.1001], ["Cu", "9d", 0.5, 0, 0.5], ["Zn", "18f", 0.2839, 0, 0], ["Zn", "18h", 0.1624, 0.8376, 0.1791]], "relaxed_in": "r²SCAN", "starting_structure": "a calculated one from the Alexandria database"}, "ground_state": {"method": "r²SCAN", "program": "dft", "energy_above_hull_meV_per_atom": 20, "magnetic_order": "none"}, "notes_on_the_results": {"notes": ["The free electrons' plasma energy is 4.14 eV (3.8 across c and 4.7 along c). The plasmon is given for light polarised along c, where the crystal conducts best. With the transitions between bands, the lowest plasmon lies at 12.43 eV, where that polarisation's ε₁ rises through zero and ε₂, with the free electrons' part, is 0.85.", "Up to 8 eV, the mean ε₂ of the transitions between bands has a local peak of 12 at 4.1 eV. For light polarised along c, the ε₂ of the transitions between bands is already over 1 at 0.3 eV, the lowest energy that is looked at, so no onset is given. A clear window, in which it stays under 1 just above the plasmon, is looked for only where the plasmon lies under 5 eV.", "Between 0.5 and 5 eV, a small sphere of it in water absorbs with its most prominent peak at 3.28 eV, where its cross-section for each volume is 44 μm² per μm³ and ε is −3.0 + 7.1i for the polarisation that absorbs most. By 5 eV that cross-section has risen further, to 76. The sphere's plasmon needs ε₁ near −3.5 and a small ε₂.", "From 3.63 eV to 3.87 eV, ε₁ is negative for one polarisation and positive for another. But to count as hyperbolic it has to be larger in size than ε₂ in both, and no such range is 0.05 eV wide. Within that stretch it comes nearest at 3.76 eV, where ε is 0.55 + 10i across c and −0.59 + 10i along c."]}, "run_times": {"this_property": ["r²SCAN single point with independent-particle optics (19 atoms, 200 k-points, 247 bands, k·p interpolation between the k-points): 3.6 min on 4 vCPUs (AMD EPYC)."]}}